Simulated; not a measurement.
{"fragment": "CHNH", "formula": "CH2N", "face": "Al₃Ti(110)", "about": "Part of a network of reactions for the thermal atomic layer deposition of Al3Ti on itself. The slab was cut from the crystal at rev-vdW-DF2's lattice (a = 3.833, c = 8.610 Å), and is 8.1 Å thick, with its lowest 57% of atoms held and Al outermost. In rev-vdW-DF2 it had the lowest surface energy of 23 endings of 9 low-index faces that aren't polar, each in its smallest cell, at chemical potentials midway between those of the film's equilibria with its two neighbouring solids. In rev-vdW-DF2's tests of this slab with Cl, CO and an adatom, a finer k-mesh than the energies' moved an energy of adsorption by up to 0.03 eV (1.9%), a wider cell (where the site was the same) by 0.007 eV (0.5%), and more held layers by 0.07 eV (4.5%), where the percentages are of those energies' mean size.", "method": "Plane-wave PAW DFT. rev-vdW-DF2 made the structures and vibrations, from starts that learned potentials proposed, and r²SCAN+rVV10, optB88-vdW and RPBE are single points on those structures. optB88-vdW is close kin to rev-vdW-DF2, so their agreement shows little, and RPBE has no dispersion, so it binds large fragments too weakly. A star marks what is adsorbed. Each fragment is alone in its cell on a clean face, where a film that grows is crowded and rough. Energies are electronic, with no zero-point energy unless they say so. The slab is Al66Ti18, with its lowest 48 atoms held, in a cell of 1.40 nm² by 25 Å, with a dipole correction. Its k-mesh is 2×2 shifted for structures and 3×3 shifted for energies, which are extrapolated from a Gaussian smearing of 0.2 eV. Each energy had a search for lower electronic states. rev-vdW-DF2's also tested for a magnet, and the other methods have spin only where it found one. Free molecules and solids were relaxed in rev-vdW-DF2 too, in cells and meshes of their own, and each method has one cutoff for them and the slab. Atoms count as bonded within 1.22 times the sum of their covalent radii plus 0.1 Å, and hollows of different stacking aren't told apart. Wavenumbers are with the slab held still, so by the reduced mass the stretch of a bond to one of its atoms is too low, by up to about half where that atom is much the lighter.", "search": "The learned potential PET-MAD relaxed 40 starts, which were made by docking it at random sites. It then tried 16 changes to the lowest. Another learned potential relaxed 96 more starts. DFT relaxed 5 of the proposed structures.", "known_errors": ["Against 9 binding energies of H, O and small molecules on Ru, Rh and Ir, derived from measurements, the mean absolute error was 0.33 eV (29% of the mean size) in rev-vdW-DF2, 0.49 (43%) in r²SCAN+rVV10, 0.33 (29%) in optB88-vdW and 0.29 (25%) in RPBE. In rev-vdW-DF2, all of them were too strong. RPBE's error is mostly that of NH₃ and two alkanes, which it binds too weakly or not at all. In rev-vdW-DF2, 7 differences between them of over 0.2 eV (0.61 on average) were 25% off, and 100% had the right sign. So rev-vdW-DF2 missed our pass mark (0.2 eV and 25%, with differences under 50% off and 85% right in sign). Trends between faces are barely tested. No measured case had a halogen, a precursor or a large ligand, or was on Mo or a compound.", "A random 75 early fragments were searched again, about three times as hard and from another seed. In rev-vdW-DF2 that found a state over 0.1 eV lower (3% of a mean formation energy) in 6 of them, by at most 0.8 eV. The larger ones among them had had about 50 to 65 starts on PET-MAD, where later ones have 112."], "formation_energy_eV": {"reaction": "CH4(g) + NH3(g) → CHNH* + 2.5 H2(g)", "rev-vdW-DF2": 1.23, "r²SCAN+rVV10": 1.5, "optB88-vdW": 1.15, "RPBE": 2.07, "range": "0.92 eV, 62% of their mean size (0.35 eV without RPBE)", "signs": "agree"}, "in_rev-vdW-DF2": {"bonded": "C to 1 Al and 1 Ti; N to 1 Al and 1 Ti", "bonds_to_the_slab_Å": {"C1–Al(s)": [1.94], "C1–Ti(s)": [2.44], "N3–Al(s)": [1.89], "N3–Ti(s)": [2.37]}, "own_bonds_Å": {"C1–H2": 1.1, "C1–N3": 1.38, "N3–H4": 1.03}, "bader_charge_e": "not given, as its basins were doubtful", "work_function_eV": {"clean": 4.3, "with_it": 4.11}, "d_band_centre_of_the_bonded_atoms_when_clean_eV": 1.23, "largest_move_of_a_slab_atom_Å": 0.36, "wavenumbers_cm-1": "196 262 343 455 544 651 750 1100 1192 1310 2993 3302", "poses_and_their_eV_above_it_on_the_structures_mesh": [["C to 1 Al and 1 Ti; N to 1 Al and 1 Ti", 0.0], ["C to 2 Al and 1 Ti; N to 2 Al", 0.22], ["C to 1 Al; N to 1 Al", 0.34], ["C to 2 Al and 1 Ti; N to 2 Al and 1 Ti", 0.39], ["C to 2 Al and 1 Ti; N to 1 Al and 1 Ti", 0.43]], "structure_Å": "C1 0.00 0.00 1.03; H2 -0.48 -0.71 1.73; N3 1.38 0.00 1.00; H4 1.86 -0.72 1.54; Ti(s) 0.75 -0.88 -1.11; Al(s) -0.84 1.50 0.13; Al(s) 2.25 1.38 0.05"}, "run_times": ["a search for a fragment's poses with the learned potential PET-MAD (88 atoms): 288 s on 16 vCPUs (Intel Xeon).", "relaxations with a learned potential, and not DFT (88 atoms): 13 s on one shared H100.", "rev-vdW-DF2 relaxation of a slab, 6 runs (84 to 88 atoms): 22 to 106 s each on 16 vCPUs (AMD EPYC, Intel Xeon).", "rev-vdW-DF2 single point on a slab, with a search for lower electronic states, 3 runs (84 to 88 atoms): 16 to 228 s each on 16 vCPUs (AMD EPYC).", "r²SCAN+rVV10 single point on a slab, with a search for lower electronic states, 2 runs (84 to 88 atoms): 87 to 200 s each on 16 vCPUs (AMD EPYC).", "optB88-vdW single point on a slab, with a search for lower electronic states, 2 runs (84 to 88 atoms): 23 to 54 s each on 16 vCPUs (AMD EPYC, Intel Xeon).", "RPBE single point on a slab, with a search for lower electronic states, 2 runs (84 to 88 atoms): 21 to 58 s each on 16 vCPUs (AMD EPYC, Intel Xeon).", "rev-vdW-DF2 force constants of an adsorbate by finite differences in the DFT code (88 atoms): 336 s on 16 vCPUs (AMD EPYC)."]}